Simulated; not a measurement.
{"formula": "NiCu2Al6", "space_group": "Immm", "property": "plasma frequency and Fermi velocity", "method": {"name": "r²SCAN", "program": "The DFT code and BoltzTraP2 26.3.1", "known_error": "In our tests on 28 metals, its plasma frequencies missed the measured ones by 13% in the median and were mostly too high, most of all in the magnets Fe and FeSn, at 1.7 and 2.6 times the measured."}, "notes": ["BoltzTraP2 interpolated the bands from 5117 irreducible k-points. The sums over the Fermi surface are at 300 K, without spin–orbit coupling. The plasma frequency is Drude's, unscreened. All electrons are taken to have one mean free path λ, which isn't calculated. Correlations that make electrons heavier are left out."], "values": {"plasma_frequency_eV": 7.66, "rms_fermi_velocity_1e5_m_per_s": 10.4, "resistivity_times_mean_free_path_1e-16_ohm_m2": 9.04, "lowest_plasma_frequency_eV": 7.4, "highest_plasma_frequency_eV": 7.96, "resistivity_times_mean_free_path_along_best_axis_1e-16_ohm_m2": 8.37, "resistivity_times_mean_free_path_along_worst_axis_1e-16_ohm_m2": 9.71}, "structure": {"cell": {"a": 4.034, "b": 5.711, "c": 12.096}, "sites": [["Ni", "2a", 0, 0, 0], ["Cu", "4i", 0, 0, 0.3332], ["Al", "4h", 0, 0.2584, 0.5], ["Al", "8l", 0, 0.246, 0.1632]], "relaxed_in": "r²SCAN", "starting_structure": "a calculated one from the Alexandria database"}, "ground_state": {"method": "r²SCAN", "program": "dft", "energy_above_hull_meV_per_atom": 23, "magnetic_order": "none"}, "notes_on_the_results": {"notes": ["The plasma frequency is 7.96 eV along a, 7.62 along c and 7.40 along b, with a root mean square of 7.66. On their own k-mesh, these sums have 0.32 states per eV and atom at the Fermi level.", "The resistivity times λ is 8.37 × 10⁻¹⁶ Ω m² along a, 9.15 along c and 9.71 along b, with a harmonic mean of 9.04."]}, "run_times": {"this_property": ["r²SCAN single point with band energies (9 atoms, 320 k-points, bands at 98 k-points): 16 s on 4 vCPUs (AMD EPYC).", "r²SCAN single point with band energies, 12 runs (9 atoms, 320 k-points): from 9 s (bands at 249 k-points) to 28 s (bands at 1,279 k-points) on 16 vCPUs (AMD EPYC), summing to 2.8 min.", "BoltzTraP2, band interpolation and Boltzmann transport, 4 runs (9 atoms, 7 bands): from 10 s (98 irreducible k-points) to 32 s (1,734 irreducible k-points) on 4 vCPUs (AMD EPYC), summing to 70 s.", "BoltzTraP2, band interpolation and Boltzmann transport (9 atoms, 7 bands, 5,117 irreducible k-points): 2.9 min on 32 vCPUs (AMD EPYC).", "Together these used 2.4 vCPU-hours."]}}